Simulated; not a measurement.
{"formula": "Ti8In4BN3", "space_group": "P-3m1", "property": "Bader charges", "method": {"name": "r²SCAN, with Bader's analysis of the density", "program": "our DFT code", "known_error": "In our tests on over 100 crystals, our DFT code's and VASP's mean charges of an element differed by 0.01 e in the median, and by about 0.3 e at most, in perchlorates, where our DFT code's match a calculation with all the electrons."}, "notes": ["Sites are numbered by element in the order of the structure's list, and are given only where an element's atoms differ by 0.05 e or more.", "A Bader charge is not an oxidation state: in a salt it's usually smaller, and in an alloy it also counts how the atoms share the space.", "Our own script averages the atoms' charges, and gives any maximum of the density on a bond between two like atoms of a non-metal or metalloid to those atoms.", "Electrons between the atoms, as in an electride, count as an atom's unless the density has a maximum there."], "values": {"mean_charges_e": {"Ti": 1.41, "In": -0.85, "B": -1.96, "N": -1.97}, "charges_of_unlike_sites_e": {"In1": -0.88, "In2": -0.82}, "mean_basin_volumes_Å3": {"Ti": 10.5, "In": 25.5, "B": 14.5, "N": 12.2}}, "structure": {"cell": {"a": 3.125, "c": 28.003}, "sites": [["Ti", "2d", "1/3", "2/3", 0.0426], ["Ti", "2d", "1/3", "2/3", 0.2153], ["Ti", "2d", "1/3", "2/3", 0.5383], ["Ti", "2d", "1/3", "2/3", 0.708], ["In", "2d", "1/3", "2/3", 0.3768], ["In", "2d", "1/3", "2/3", 0.8704], ["B", "1a", 0, 0, 0], ["N", "1b", 0, 0, 0.5], ["N", "2c", 0, 0, 0.2534]], "relaxed_in": "r²SCAN", "starting_structure": "a calculated one, made by putting other elements into a structure from the Materials Project or the Crystallography Open Database and relaxing it with the learned potential PET-OMat"}, "ground_state": {"method": "r²SCAN", "program": "our DFT code", "energy_above_hull_meV_per_atom": 37, "magnetic_order": "none"}, "run_times": {"this_property": ["Our DFT code, r²SCAN single point with Bader charges (16 atoms, 512 k-points): 14 s on 16 vCPUs (AMD EPYC)."]}}